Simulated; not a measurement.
{"formula": "Sc3InO", "space_group": "Pm-3m", "property": "Bader charges", "method": {"name": "r²SCAN, with Bader's analysis of the density", "program": "our DFT code", "known_error": "In our tests on over 100 crystals, our DFT code's and VASP's mean charges of an element differed by 0.01 e in the median, and by about 0.3 e at most, in perchlorates, where our DFT code's match a calculation with all the electrons."}, "notes": ["A Bader charge is not an oxidation state: in a salt it's usually smaller, and in an alloy it also counts how the atoms share the space.", "Our own script averages the atoms' charges, and gives any maximum of the density on a bond between two like atoms of a non-metal or metalloid to those atoms.", "Electrons between the atoms, as in an electride, count as an atom's unless the density has a maximum there."], "structure": {"cell": {"a": 4.434}, "sites": [["Sc", "3c", 0, 0.5, 0.5], ["In", "1a", 0, 0, 0], ["O", "1b", 0.5, 0.5, 0.5]], "relaxed_in": "r²SCAN", "starting_structure": "a calculated one, made by putting other elements into a structure from the Materials Project or the Crystallography Open Database and relaxing it with the learned potential PET-OMat"}, "values": {"mean_charges_e": {"Sc": 1.34, "In": -2.39, "O": -1.62}, "mean_basin_volumes_Å3": {"Sc": 12.5, "In": 37.4, "O": 12.3}}, "ground_state": {"method": "r²SCAN", "program": "our DFT code", "energy_above_hull_meV_per_atom": 0, "magnetic_order": "none"}, "run_times": {"this_property": ["Our DFT code, r²SCAN single point with Bader charges (5 atoms, 11×11×11 k-mesh): 6 s on 4 vCPUs (AMD EPYC)."]}}